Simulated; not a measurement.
{"formula": "Li4Sc3NpSe8", "space_group": "R-3m", "property": "electric field gradients and quadrupole couplings", "method": {"name": "r²SCAN", "program": "dft", "known_error": "In our tests on 74 crystals, none a known magnet or with a U, 83 quadrupole couplings lay typically 10% from the measured ones, but small ones can be far off, and in four salts with nearly degenerate d orbitals Fe's Mössbauer splittings were mostly 1.6 to 3 times too large."}, "notes": ["The gradients are for atoms at rest. Vzz is the tensor's principal value of largest size. A coupling is the size of eQVzz/h, for the isotope's tabulated quadrupole moment Q (Stone, IAEA, INDC(NDS)-0833, 2021). A site's number counts its element's sites in the structure's order.", "Spin–orbit coupling is left out, which can move the gradients at and beside Np. In our tests it moved some heavy elements' by next to nothing, and Bi's in Bi₂Se₃ by over half.", "The gradients are those of the magnetic state, whose order, uneven filling of the orbitals or slight distortion can give a site a gradient or an asymmetry that the structure's symmetry forbids. Where it makes a site's atoms differ, the largest is given. An NQR line leaves out the hyperfine field of that order, which would split it.", "The remaining notes are on the crystal's structure and ground state.", "A partly filled 5f shell has several states in r²SCAN, and a calculation can end in one that is up to 0.1 eV per atom above the lowest, with another gap and another ranking of the magnetic orders.", "The ground state's moments on neptunium are the spins alone, without the orbital moments that spin–orbit coupling brings. The real moments on neptunium, and their order, may be quite different, or they may vanish.", "r²SCAN puts the filled 5f levels of neptunium too high and the empty ones too low, so the real gap may be much wider than r²SCAN's.", "The ground state's band edges weren't searched for again with spin–orbit coupling, so its gap with that may be too wide. The ground state's two gaps alone don't show whether spin–orbit coupling has inverted the bands.", "With spin–orbit coupling a gap in r²SCAN is usually too narrow, unless the bands are inverted, so it needn't be nearer the real one than the gap without.", "r²SCAN can choose the wrong magnetic order, or give one to a crystal that really has none."], "caution": "Some of these results are doubtful; see the notes after them.", "structure": {"cell": {"a": 7.895, "c": 19.258}, "sites": [["Li", "3a", 0, 0, 0], ["Li", "9e", 0.5, 0, 0], ["Sc", "9d", 0.5, 0, 0.5], ["Np", "3b", 0, 0, 0.5], ["Se", "6c", 0, 0, 0.2463], ["Se", "18h", 0.1584, 0.8416, 0.0845]], "relaxed_in": "r²SCAN", "starting_structure": "a calculated one from the Alexandria database"}, "values": {"sites": {"Li1": {"Vzz_1e21_V_per_m2": 0.0}, "Li2": {"Vzz_1e21_V_per_m2": 0.014, "asymmetry": 0.47, "isotope": "7Li", "quadrupole_coupling_size_MHz": 0.013, "highest_NQR_line_MHz": 0.007}, "Sc": {"Vzz_1e21_V_per_m2": 0.48, "asymmetry": 0.98, "isotope": "45Sc", "quadrupole_coupling_size_MHz": 2.54, "highest_NQR_line_MHz": 0.487}, "Np": {"Vzz_1e21_V_per_m2": null}, "Se1": {"Vzz_1e21_V_per_m2": -1.57, "asymmetry": 0.0}, "Se2": {"Vzz_1e21_V_per_m2": -5.71, "asymmetry": 0.2}}}, "ground_state": {"method": "r²SCAN", "program": "dft", "energy_above_hull_meV_per_atom": 22, "magnetic_order": "antiferromagnetic"}, "notes_on_the_results": {"notes": ["In 10²¹ V/m², Vzz comes out as +9.9 (asymmetry 0.00) at Np. That isn't given as a value, since the f shell may be partly filled, and this calculation can't be relied on for which of its orbitals are filled.", "At Li1, Vzz is under 0.005 in size, and is counted as zero.", "Where the asymmetry is near 1, Vzz's sign and axis say little."]}, "run_times": {"this_property": ["r²SCAN single point with electric field gradients (32 atoms, 64 k-points, spin-polarised): 1.7 min on 16 vCPUs (Intel Xeon)."]}}